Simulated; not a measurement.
{"step": "cyclo[C(CCH2)CCHCHCH]* → cyclo[CCCHCHCH]* + CH2C*", "face": "CsCl-type RuSi(110)", "about": "Part of a network of reactions for the thermal atomic layer deposition of RuSi on itself. The slab was cut from the crystal at rev-vdW-DF2's lattice (a = 2.931 Å), and is 6.3 Å thick, with its lowest 50% of atoms held and Ru and Si outermost. In rev-vdW-DF2 it had the lowest surface energy of 8 endings of 5 low-index faces that aren't polar, each in its smallest cell, at chemical potentials midway between those of the film's equilibria with its two neighbouring solids. In rev-vdW-DF2's tests of this slab with Cl, CO and an adatom, a finer k-mesh than the energies' moved an energy of adsorption by up to 0.03 eV (1.5%), a wider cell (where the site was the same) by 0.02 eV (1.1%), and more held layers by 0.04 eV (2.2%), where the percentages are of those energies' mean size. The film is taken to be this form of the crystal, though it may grow in another, or be amorphous.", "method": "Plane-wave PAW DFT in our DFT code. rev-vdW-DF2 made the structures and vibrations, from starts that learned potentials proposed, and r²SCAN+rVV10, optB88-vdW and RPBE are single points on those structures. optB88-vdW is close kin to rev-vdW-DF2, so their agreement shows little, and RPBE has no dispersion, so it binds large fragments too weakly. A star marks what is adsorbed. Each fragment is alone in its cell on a clean face, where a film that grows is crowded and rough. Energies are electronic, with no zero-point energy unless they say so. The slab is Ru32Si32, with its lowest 32 atoms held, in a cell of 0.97 nm² by 25 Å, with a dipole correction. Its k-mesh is 2×2 shifted for structures and 3×3 for energies, which are extrapolated from a Gaussian smearing of 0.2 eV. Each energy had a search for lower electronic states. rev-vdW-DF2's also tested for a magnet, and the other methods have spin only where it found one. Wavenumbers are with the slab held still, so by the reduced mass the stretch of a bond to one of its atoms is too low, by up to about half where that atom is much the lighter. Reactants and products are each at their lowest found, and apart, from runs that aren't among those timed here. Atoms count as bonded within 1.22 times the sum of their covalent radii plus 0.1 Å, and hollows of different stacking aren't told apart.", "search": "The learned potential PET-MAD began 18 scans and 40 guesses with the bonds half made, and refined the lowest, which it also tried at 24 other places. Another learned potential climbed from 32 copies of the lowest tops. DFT tried 1 of the lowest paths, and a lower one may exist. Moves between sites and conformers are taken to be faster than the step. One calculator jumped between all these structures, which is the likely cause of any warning on its trajectory's energy.", "known_errors": ["Against 15 barriers of small molecules on Ru, Rh, Ir and NiAl, derived from measurements (three are those of functionals that match molecular beams, one of them RPBE), the mean absolute error was 0.41 eV (46% of the mean size) in rev-vdW-DF2, 0.50 (55%) in r²SCAN+rVV10, 0.35 (39%) in optB88-vdW and 0.16 (18%) in RPBE. On average rev-vdW-DF2 put the 7 from the gas 0.56 eV (77%) too low, the 5 splittings on the surface 0.29 eV (31%) too low and the 3 recombinations 0.28 eV (22%) too high. In rev-vdW-DF2, 29 differences between them of over 0.2 eV (0.87 on average) were 58% off, and 86% had the right sign. So rev-vdW-DF2 missed our pass mark (0.2 eV and 25%, with differences under 50% off and 85% right in sign). RPBE met it. Trends between faces are barely tested. No measured case had a halogen, a precursor or a large ligand, or was on Mo or a silicide.", "A random 162 steps were searched again on PET-MAD alone, about three times as hard and from another seed. In rev-vdW-DF2 its top was over 0.1 eV lower (about 14% of a typical barrier) in 24, and that much higher in 11. Only 10 of the lower ones were converged saddles that lead to the products, and those were at most 0.5 eV lower.", "As a test of the program alone, VASP made r²SCAN+rVV10 single points on the same structures for 1099 steps of smaller fragments without spin. Its barriers differed from our DFT code's by a mean 0.004 eV (0.6% of their mean size), and by at most 0.03."], "outcome": "The top is a saddle that was converged on DFT's forces, with a negative curvature along its mode. DFT relaxations from its two sides gave the structures before and after it. Those could stop at 0.05 eV/Å, so either may be a shelf and no true minimum.", "top_above_the_reactants_eV": {"rev-vdW-DF2": 1.66, "r²SCAN+rVV10": 1.79, "optB88-vdW": 1.65, "RPBE": 1.56, "range": "0.23 eV, 14% of their mean size (0.14 eV without RPBE)"}, "reaction_energy_eV": {"rev-vdW-DF2": 0.99, "r²SCAN+rVV10": 1.02, "optB88-vdW": 0.99, "RPBE": 0.78, "range": "0.24 eV, 25% of their mean size (0.03 eV without RPBE)", "signs": "agree"}, "rates": {"about": "By transition-state theory, at kT/h over the highest in free energy of the top and the two sides, with no tunnelling, diffusion or count of equivalent paths. Where two fragments meet, a constant is per site, and is to be multiplied by both coverages. The adsorbate's atoms vibrate harmonically on a rigid slab, with imaginary modes and those under 50 cm⁻¹ raised to that, which understates the entropy of what is loosely bound.", "°C": [200, 300, 400], "forward": {"rev-vdW-DF2_zero_point_change_to_the_top_eV": -0.07, "rev-vdW-DF2_prefactor_over_the_top_at_300_°C_per_s": "1.8e+13", "log10_rate_constant_per_s": {"rev-vdW-DF2": [-3.7, -0.7, 1.4], "r²SCAN+rVV10": [-5.2, -1.9, 0.4], "optB88-vdW": [-3.6, -0.6, 1.5], "RPBE": [-2.7, 0.1, 2.1], "range": [2.5, 2.0, 1.7], "range_without_RPBE": [1.6, 1.3, 1.1]}}, "backward": {"rev-vdW-DF2_zero_point_change_to_the_top_eV": -0.02, "rev-vdW-DF2_prefactor_over_the_top_at_300_°C_per_s": "3.8e+12", "log10_rate_constant_per_s": {"rev-vdW-DF2": [5.7, 6.9, 7.8], "r²SCAN+rVV10": [4.6, 6.0, 7.0], "optB88-vdW": [5.8, 7.0, 7.8], "RPBE": [4.5, 6.0, 7.0], "range": [1.3, 1.0, 0.8], "range_without_RPBE": [1.2, 1.0, 0.8]}}}, "in_rev-vdW-DF2": {"apart": {"cyclo[C(CCH2)CCHCHCH]*": "C to 1 Ru (×3); C to 1 Ru and 1 Si; C to 2 Ru and 1 Si", "cyclo[CCCHCHCH]*": "C to 1 Ru and 1 Si (×2)", "CH2C*": "C to 2 Ru and 1 Si; C to 1 Ru"}, "along_the_path": {"before": {"eV_against_the_top_on_the_structures_mesh": -1.64, "parting_C4–C5_Å": 1.44, "bonded": "C to 1 Ru (×3); C to 1 Ru and 1 Si; C to 2 Ru and 1 Si"}, "top": {"eV_against_the_top_on_the_structures_mesh": 0.0, "parting_C4–C5_Å": 2.15, "bonded": "C to 1 Ru (×2); C to 2 Ru and 1 Si; C to 1 Ru and 1 Si"}, "after": {"eV_against_the_top_on_the_structures_mesh": -0.17, "parting_C4–C5_Å": 2.91, "bonded": "C to 1 Ru; C to 2 Ru and 1 Si; C to 2 Ru; C to 1 Ru and 1 Si"}}, "at_the_top": {"bonds_to_the_slab_Å": {"C1–Ru(s)": [2.24], "C4–Si(s)": [1.84], "C4–Ru(s)": [2.09, 2.21], "C5–Ru(s)": [2.07], "C6–Si(s)": [1.86], "C6–Ru(s)": [2.25]}, "own_bonds_Å": {"C1–C4": 1.41, "C5–C6": 1.46, "C6–C7": 1.45, "C7–C9": 1.39, "C5–C11": 1.39, "C9–C11": 1.43}, "bader_charge_e": -2.02, "bader_charges_e": {"C1": -0.1, "C4": -0.95, "C5": -0.2, "C6": -0.84, "C7": -0.05, "C9": -0.03, "C11": -0.02}, "work_function_eV": {"clean": 5.14, "with_it": 4.73}, "d_band_centre_of_the_bonded_atoms_when_clean_eV": -1.33, "largest_move_of_a_slab_atom_Å": 0.33, "wavenumbers_cm-1": "202i 69 153 200 219 271 306 312 388 438 549 583 602 704 720 778 805 839 875 896 1006 1018 1030 1093 1118 1216 1250 1260 1356 1427 1430 3001 3077 3104 3118 3128", "structure_Å": "C1 0.00 0.00 2.02; H2 0.83 -0.40 2.60; H3 -0.98 -0.12 2.49; C4 0.22 1.09 1.14; C5 1.76 2.42 1.81; C6 1.80 3.85 1.50; C7 2.12 4.53 2.74; H8 2.21 5.60 2.86; C9 2.26 3.56 3.73; H10 2.53 3.75 4.76; C11 2.01 2.26 3.18; H12 2.06 1.32 3.73; Ru(s) 0.09 -0.75 -0.10; Si(s) -1.02 1.91 0.06; Ru(s) 1.90 1.48 -0.02; Si(s) 0.69 4.30 0.07; Ru(s) 3.38 4.01 -0.09"}}, "run_times": ["a search for a fragment's poses with the learned potential PET-MAD (76 atoms): 368 s on 16 vCPUs (AMD EPYC).", "a search for a step's saddles with the learned potential PET-MAD (76 atoms): 952 s on 16 vCPUs (AMD EPYC).", "rev-vdW-DF2 search for a saddle and its ends in our DFT code, with the learned potential PET-MAD choosing the steps (76 atoms): 474 s on 16 vCPUs (Intel Xeon).", "rev-vdW-DF2 relaxation of a slab in our DFT code (64 atoms): 22 s on 16 vCPUs (AMD EPYC).", "rev-vdW-DF2 single point on a slab in our DFT code, with a search for lower electronic states, 3 runs (64 to 76 atoms): 13 to 423 s each on 16 vCPUs (AMD EPYC).", "r²SCAN+rVV10 single point on a slab in our DFT code, with a search for lower electronic states, 2 runs (64 to 76 atoms): 79 to 88 s each on 16 vCPUs (AMD EPYC).", "optB88-vdW single point on a slab in our DFT code, with a search for lower electronic states, 2 runs (64 to 76 atoms): 22 to 84 s each on 16 vCPUs (AMD EPYC, Intel Xeon).", "RPBE single point on a slab in our DFT code, with a search for lower electronic states, 2 runs (64 to 76 atoms): 19 to 28 s each on 16 vCPUs (AMD EPYC).", "searches for saddles and their ends with a learned potential, and not DFT (76 atoms): 26 s on one shared H100.", "rev-vdW-DF2 force constants of an adsorbate by finite differences in our DFT code, 2 runs (76 atoms): 337 to 389 s each on 16 vCPUs (AMD EPYC)."]}